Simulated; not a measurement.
{"formula": "Ca2Pd3O8", "space_group": "R-3m", "property": "relaxed structure and formation energy", "method": {"name": "r²SCAN", "program": "dft", "known_error": "On oxides and halides in our tests, it missed measured formation enthalpies by 0.07 eV per atom and volumes by 1% on average. Its competing phases and elements may have used any of our builds. Put on one zero, their energies agreed within 0.13 meV per atom in nine of ten, but about one magnetic run in fifty ended in another state."}, "notes": ["A learned potential took the relaxation's first steps, and DFT finished it. No distortion of lower symmetry was looked for, except any that an order of spins or orbitals brings, so the crystal may be unstable against one.", "The hull is built from a list of measured and predicted phases of these elements, in the same method. Most of those were relaxed by a learned potential and then loosely by DFT, which in a few left the potential's cell as it was.", "In our tests the cohesive energies of 22 transition metals missed by 0.4 eV per atom on average, and a compound carries its elements' errors in proportion.", "A label such as O1 counts that element's sites, in the structure's order.", "The formation energy is relative to fcc Ca, fcc Pd (ferromagnetic in r²SCAN, unlike the real metal; the moments lower that metal by about 10 meV per Pd atom) and O₂ molecules.", "In our tests on compounds of Rh, Ir, Pd, Pt or Au with oxygen or a halogen, the gap in r²SCAN was typically 30 to 50% narrower than HSE06's, which may itself be too wide."], "values": {"formation_energy_eV_per_atom": -1.432, "energy_above_hull_meV_per_atom": 0, "cohesive_energy_eV_per_atom": 4.45, "band_gap_eV": 1.21, "gap_is_direct": false, "least_direct_gap_eV": 1.3, "density_g_per_cm3": 5.24, "volume_Å3_per_atom": 12.86, "magnetic_order": "none", "dimensions_of_bonding": 3, "is_polar": false, "nearest_neighbours_Å": {"Pd–O": 2.01, "Ca–O": 2.27}, "neighbours": {"Ca": "6 O (3 at 2.27 and 3 at 2.39 Å) [CaO₆ trigonal prism]", "Pd": "6 O (4 at 2.01 and 2 at 2.02 Å) [PdO₆ octahedron, angles 81 to 99°]", "O1": "3 Pd at 2.02 Å", "O2": "2 Pd at 2.01 Å (99° apart) and 2 Ca at 2.27 and 2.39 Å"}, "shortest_distances_of_other_pairs_Å": {"Pd–Pd": 3.06, "Ca–Pd": 3.38, "Ca–Ca": 3.58}, "lowest_mixture_of_other_formulas": [{"formula": "CaPdO3", "space_group": "P2_1/m", "share_of_atoms": 0.577, "formation_energy_eV_per_atom": -1.692, "structure_is_by_analogy": true}, {"formula": "CaPd3O6", "space_group": "Cmmm", "share_of_atoms": 0.385, "formation_energy_eV_per_atom": -1.16, "structure_is_from": "OQMD"}, {"formula": "O2", "space_group": "C2/m", "share_of_atoms": 0.038, "formation_energy_eV_per_atom": -0.028, "structure_is_from": "the Materials Project"}], "energy_above_that_mixture_meV_per_atom": -9}, "structure": {"cell": {"a": 6.118, "c": 15.475}, "sites": [["Ca", "6c", 0, 0, 0.3531], ["Pd", "9d", 0.5, 0, 0.5], ["O", "6c", 0, 0, 0.103], ["O", "18h", 0.1499, 0.8501, 0.2375]], "relaxed_in": "r²SCAN", "before_relaxation": {"source": "a guess, made by putting other elements into another crystal's structure, and relaxing or resizing it with learned potentials", "space_group": "R-3m", "cell": {"a": 6.138, "c": 15.294}, "sites": [["Ca", "6c", 0, 0, 0.3534], ["Pd", "9d", 0.5, 0, 0.5], ["O", "6c", 0, 0, 0.1009], ["O", "18h", 0.1494, 0.8506, 0.2378]]}}, "notes_on_the_results": {"notes": ["Through its 6 O, Ca shares edges with 3 Ca and 3 Pd, and corners with 6 Pd. Through its 6 O, Pd shares edges with 2 Ca and 4 Pd, and corners with 4 Ca.", "Learned potentials relaxed some other structures of this formula and put them higher, and DFT didn't calculate them, so one may still be lower. The nearest are in space groups C2/m and P6_3mc, and are estimated to lie about 5 and 90 meV per atom higher.", "The relaxed crystal is itself among the listed phases, one built by analogy with a form of Ca₂Pt₃O₈.", "No moments survive from a start with parallel spins.", "The band gap is indirect, from Γ to a point near k = (0, 0.38, 0.07). The least direct gap lies at a point near k = (0, 0.38, 0.1). Here k is in the reciprocal axes of the conventional cell."]}, "run_times": {"relaxation_and_ground_state": ["The learned potential PET-MAD, first guess at the structure, which DFT may not use (13 atoms): 17 s on 4 vCPUs (AMD EPYC).", "r²SCAN single point, 2 runs (13 atoms): 10 s (4×4×4 k-mesh, spin-polarised) and 11 s (6×6×6 k-mesh) on 4 vCPUs (AMD EPYC).", "r²SCAN relaxation (13 atoms, 4×4×4 k-mesh, 5 steps): 7 s on 4 vCPUs (AMD EPYC).", "r²SCAN single point with band energies, 3 runs (13 atoms, 4×4×4 k-mesh): from 8 s (bands at 25 k-points) to 12 s (bands at 61 k-points) on 4 vCPUs (AMD EPYC), summing to 29 s.", "Together these used 4.9 vCPU-minutes."]}}